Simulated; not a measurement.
{"formula": "Ba2IrCuAl4", "space_group": "Amm2", "property": "surface energy and work function", "of": {"face": "(1 0 0)", "termination": "half a plane of BaCu, with Al at 1.36 Å beneath it as cut"}, "method": {"name": "r²SCAN on a slab", "program": "dft", "known_error": "In our r²SCAN tests, work functions were 0.2 eV too low on average and up to 0.7 (37 faces of 16 crystals), and five elements' mean surface energies within 21% of measurement; compounds' are untested."}, "notes": ["The surface stress is rough: in our test on one face of a metal, it went from 0.8 to 1.9 N/m with the mesh and the thickness.", "The cut leaves half of one plane on each side, and a face that ends in a whole plane can have very different values.", "The cut breaks 19.1 Ba–Al (3.59 to 3.81 Å), 11.5 Cu–Al (2.50 to 2.55 Å), 3.8 Al–Al (2.72 Å), 3.8 Ba–Ba (3.79 Å) and 3.8 Ba–Cu (3.30 Å) bonds per nm², for the two new faces together.", "The slab is bare and stoichiometric. A learned potential (PET-OMat) chose its cut and starting positions, from which r²SCAN relaxed it. A reconstruction may have been missed, and no other thickness was tried.", "The values leave out spin–orbit coupling."], "structure": {"cell": {"a": 7.313, "b": 4.229, "c": 12.365}, "sites": [["Ba", "2a", 0, 0, 0], ["Ba", "2b", 0.5, 0, 0.0805], ["Ir", "2a", 0, 0, 0.2607], ["Cu", "2b", 0.5, 0, 0.8134], ["Al", "4c", 0.185, 0, 0.7341], ["Al", "4c", 0.3139, 0, 0.3495]], "relaxed_in": "r²SCAN", "starting_structure": "a calculated one from the Open Quantum Materials Database", "slab": {"atoms": 32, "thickness_A": 14.6, "surface_cell": {"a": 4.23, "b": 12.37, "gamma": 90.0}}}, "values": {"surface_energy_J_per_m2": 1.09, "work_function_eV": 2.7, "tensile_surface_stress_averaged_over_directions_N_per_m": -0.2, "outer_atoms_move_out_from_slab_middle_A": {"Ba": 0.02, "Cu": -0.15}}, "ground_state": {"method": "r²SCAN", "program": "dft", "energy_above_hull_meV_per_atom": 6, "magnetic_order": "none"}, "notes_on_the_results": {"notes": ["Another cut of this face gives 0.99 J/m², as the mean of its two sides."]}, "run_times": {"this_property": ["The learned potential PET-OMat, first guess at the structure, which DFT may not use (8 atoms): 9 s on 4 vCPUs (AMD EPYC).", "The learned potential PET-OMat, screening and relaxations of candidate slabs, 3 runs (at most 112 atoms): from 29 s (1 face) to 2.5 min (13 faces) on 16 vCPUs (AMD EPYC), summing to 3.5 min.", "r²SCAN relaxation in a fixed cell, 5 runs (cell with vacuum): from 38 s (40 atoms, 15 k-points, 6 steps) to 94 s (48 atoms, 25 k-points, 6 steps) on 16 vCPUs, summing to 4.6 min.", "r²SCAN single point, 10 runs: from 12 s (8 atoms, 1,521 k-points) to 76 s (32 atoms, 65 k-points, cell with vacuum) on 16 vCPUs, summing to 7.7 min.", "Together these used 4.2 vCPU-hours.", "These runs were for 5 cuts of its faces together."]}}